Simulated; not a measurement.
{"material": "amorphous Ta₀.₆Al₀.₄O₁.₈N₀.₂ on 4H-SiC", "family": "amorphous insulators on GaN and silicon carbide", "design": {"channel": "4H-SiC", "host": "Ta", "guest": "Al", "share": 0.4, "nitrogen": 0.1}, "what": "one periodic stack of amorphous Ta₀.₆Al₀.₄O₁.₈N₀.₂ and 4H-SiC(0001), with two interfaces", "formula": "Al13Ta20C120H24N7O71Si120", "method": "Quenched from the melt with the learned potential PET-MAD, and partly relaxed in r²SCAN with the channel's inner planes held. The barriers use this stack's line-up, HSE06 edges for the channel, and dielectric-dependent PBE0 edges for the vibrating glass. The channel is two mirrored halves, whose backs are capped with hydrogen and face each other across a gap.", "check_against_measurements": {"summary": "Barriers for holes were compared with 18 photoemission values from three groups, mostly of simple oxides on GaN. A change of insulator within one group's values was 0.63 eV off, against 1.03 eV for predicting no change, but among the metal oxides alone it was hardly better than predicting no change. Barriers for electrons failed the same check (1.6 eV off, no better than no change), and oxynitrides, the interface's own dipole and the other properties are unchecked.", "properties": {"barrier for holes": {"bar": "missed, with an error in a change of 0.63 eV, where 0.5 was allowed and predicting no change gives 1.03", "least_change_taken_as_resolved": "0.65 eV"}}, "failed": {"barrier for electrons": "an error in a change of 1.63 eV, against a bar of 0.50 and 1.60 for predicting no change"}}, "known_limit": "Against 12 measured cases on GaN and SiC, ten of this method's conduction edges were within about 0.8 eV, as often high as low. MgO's was about 3 eV too low, and that of an oxide of Al and Ti 1.5 eV too high. So a change in the barrier for electrons between insulators was no better than predicting none.", "caveats": ["By our own rule, a cell is partly crystallised if its cations' strongest Bragg peak is over half a perfect crystal's. Glassy ones have 0.15 to 0.4 of it, and some lie between.", "The hybrid's gaps of these glasses can miss those of real films by about 2 eV either way. Silica's is 9.9 eV against a measured 8.9 (Afanas'ev and Stesmans, 2000), and MgO's barriers on GaN are 2.3 eV for holes and 0.1 for electrons, against a measured 1.2 and 2.8 (Supardan and colleagues, 2019)."], "quench_ps": 13.8, "partly_crystallised": false, "strongest_bragg_peak_of_the_cations": 0.254, "barriers_ev": {"electrons": 0.381, "holes": 1.94}, "r2scan_gap_at_one_k_point_ev": 2.467, "largest_force_left_ev_angstrom": 0.358, "structure_from_learned_potential": {"lattice_angstrom": [[9.228, 5.328, 0.0], [-9.228, 5.328, 0.0], [0.0, 0.0, 45.106]], "sites_fractional": [["Si", 0.9993, 0.501, 0.6065], ["Si", 0.1632, 0.8328, 0.6071], ["Si", 0.0003, 0.0028, 0.6068], ["Si", 0.162, 0.3328, 0.6065], ["Si", 0.3329, 0.6727, 0.6079], ["Si", 0.3297, 0.1737, 0.6089], ["Si", 0.5005, 0.5031, 0.608], ["Si", 0.6617, 0.8362, 0.6085], ["Si", 0.5012, 0.0075, 0.6075], ["Si", 0.6638, 0.3378, 0.6072], ["Si", 0.835, 0.6753, 0.6081], ["Si", 0.8309, 0.1727, 0.607], ["C", 0.1658, 0.668, 0.5933], ["C", 0.3311, 0.0039, 0.5953], ["C", 0.165, 0.169, 0.5926], ["C", 0.3322, 0.5037, 0.5949], ["C", 0.4977, 0.8379, 0.5936], ["C", 0.4978, 0.3359, 0.5935], ["C", 0.6659, 0.6712, 0.5942], ["C", 0.831, 0.003, 0.5949], ["C", 0.6658, 0.172, 0.5929], ["C", 0.8328, 0.5047, 0.5946], ["C", 0.0005, 0.8371, 0.5927], ["C", 0.9977, 0.3354, 0.5925], ["Si", 0.1667, 0.6668, 0.5516], ["Si", 0.3328, 0.0009, 0.5524], ["Si", 0.1666, 0.1668, 0.5514], ["Si", 0.3333, 0.5009, 0.5522], ["Si", 0.4995, 0.8339, 0.5518], ["Si", 0.4993, 0.3335, 0.5519], ["Si", 0.6666, 0.6675, 0.5522], ["Si", 0.8327, 0.0003, 0.5522], ["Si", 0.6665, 0.1675, 0.5515], ["Si", 0.8331, 0.5009, 0.5521], ["Si", 0.0002, 0.834, 0.5514], ["Si", 0.9995, 0.3334, 0.5512], ["C", 0.1667, 0.5, 0.5379], ["C", 0.3333, 0.8333, 0.5379], ["C", 0.1667, 1.0, 0.5379], ["C", 0.3333, 0.3333, 0.5379], ["C", 0.5, 0.6667, 0.5379], ["C", 0.5, 0.1667, 0.5379], ["C", 0.6667, 0.5, 0.5379], ["C", 0.8333, 0.8333, 0.5379], ["C", 0.6667, 1.0, 0.5379], ["C", 0.8333, 0.3333, 0.5379], ["C", 0.0, 0.6667, 0.5379], ["C", 0.0, 0.1667, 0.5379], ["Si", 0.1667, 0.5, 0.4959], ["Si", 0.3333, 0.8333, 0.4959], ["Si", 0.1667, 1.0, 0.4959], ["Si", 0.3333, 0.3333, 0.4959], ["Si", 0.5, 0.6667, 0.4959], ["Si", 0.5, 0.1667, 0.4959], ["Si", 0.6667, 0.5, 0.4959], ["Si", 0.8333, 0.8333, 0.4959], ["Si", 0.6667, 1.0, 0.4959], ["Si", 0.8333, 0.3333, 0.4959], ["Si", 0.0, 0.6667, 0.4959], ["Si", 0.0, 0.1667, 0.4959], ["C", 0.1667, 0.6667, 0.4819], ["C", 0.3333, 0.0, 0.4819], ["C", 0.1667, 0.1667, 0.4819], ["C", 0.3333, 0.5, 0.4819], ["C", 0.5, 0.8333, 0.4819], ["C", 0.5, 0.3333, 0.4819], ["C", 0.6667, 0.6667, 0.4819], ["C", 0.8333, 0.0, 0.4819], ["C", 0.6667, 0.1667, 0.4819], ["C", 0.8333, 0.5, 0.4819], ["C", 0.0, 0.8333, 0.4819], ["C", 0.0, 0.3333, 0.4819], ["Si", 0.1667, 0.6667, 0.4401], ["Si", 0.3333, 0.0, 0.4401], ["Si", 0.1667, 0.1667, 0.4401], ["Si", 0.3333, 0.5, 0.4401], ["Si", 0.5, 0.8333, 0.4401], ["Si", 0.5, 0.3333, 0.4401], ["Si", 0.6667, 0.6667, 0.4401], ["Si", 0.8333, 0.0, 0.4401], ["Si", 0.6667, 0.1667, 0.4401], ["Si", 0.8333, 0.5, 0.4401], ["Si", 0.0, 0.8333, 0.4401], ["Si", 0.0, 0.3333, 0.4401], ["C", 1.0, 0.5, 0.4263], ["C", 0.1667, 0.8333, 0.4263], ["C", 0.0, 0.0, 0.4263], ["C", 0.1667, 0.3333, 0.4263], ["C", 0.3333, 0.6667, 0.4263], ["C", 0.3333, 0.1667, 0.4263], ["C", 0.5, 0.5, 0.4263], ["C", 0.6667, 0.8333, 0.4263], ["C", 0.5, 1.0, 0.4263], ["C", 0.6667, 0.3333, 0.4263], ["C", 0.8333, 0.6667, 0.4263], ["C", 0.8333, 0.1667, 0.4263], ["Si", 1.0, 0.5, 0.3843], ["Si", 0.1667, 0.8333, 0.3843], ["Si", 0.0, 0.0, 0.3843], ["Si", 0.1667, 0.3333, 0.3843], ["Si", 0.3333, 0.6667, 0.3843], ["Si", 0.3333, 0.1667, 0.3843], ["Si", 0.5, 0.5, 0.3843], ["Si", 0.6667, 0.8333, 0.3843], ["Si", 0.5, 1.0, 0.3843], ["Si", 0.6667, 0.3333, 0.3843], ["Si", 0.8333, 0.6667, 0.3843], ["Si", 0.8333, 0.1667, 0.3843], ["C", 0.1667, 0.6667, 0.3703], ["C", 0.3333, 0.0, 0.3703], ["C", 0.1667, 0.1667, 0.3703], ["C", 0.3333, 0.5, 0.3703], ["C", 0.5, 0.8333, 0.3703], ["C", 0.5, 0.3333, 0.3703], ["C", 0.6667, 0.6667, 0.3703], ["C", 0.8333, 0.0, 0.3703], ["C", 0.6667, 0.1667, 0.3703], ["C", 0.8333, 0.5, 0.3703], ["C", 0.0, 0.8333, 0.3703], ["C", 0.0, 0.3333, 0.3703], ["H", 0.1667, 0.6667, 0.3466], ["H", 0.3333, 0.0, 0.3466], ["H", 0.1667, 0.1667, 0.3466], ["H", 0.3333, 0.5, 0.3466], ["H", 0.5, 0.8333, 0.3466], ["H", 0.5, 0.3333, 0.3466], ["H", 0.6667, 0.6667, 0.3466], ["H", 0.8333, 0.0, 0.3466], ["H", 0.6667, 0.1667, 0.3466], ["H", 0.8333, 0.5, 0.3466], ["H", 0.0, 0.8333, 0.3466], ["H", 0.0, 0.3333, 0.3466], ["Si", 0.997, 0.5, 0.9991], ["Si", 0.1687, 0.8388, 0.9993], ["Si", 0.0002, 0.0002, 0.0013], ["Si", 0.1685, 0.3337, 0.9992], ["Si", 0.3339, 0.6719, 0.9965], ["Si", 0.3346, 0.1694, 0.0026], ["Si", 0.5057, 0.5005, 0.9959], ["Si", 0.6673, 0.8326, 0.0004], ["Si", 0.5008, 0.0019, 0.0019], ["Si", 0.6664, 0.3333, 0.0009], ["Si", 0.8331, 0.6654, 0.0015], ["Si", 0.8373, 0.1659, 0.0003], ["C", 0.1665, 0.6679, 0.012], ["C", 0.3346, 0.0016, 0.0149], ["C", 0.1661, 0.1673, 0.0147], ["C", 0.3376, 0.5041, 0.0108], ["C", 0.4995, 0.8329, 0.0137], ["C", 0.5025, 0.337, 0.0143], ["C", 0.666, 0.666, 0.0137], ["C", 0.8328, 0.9986, 0.0148], ["C", 0.6697, 0.1682, 0.0139], ["C", 0.8328, 0.4989, 0.0146], ["C", 0.0005, 0.8334, 0.0141], ["C", 0.002, 0.3357, 0.0134], ["Si", 0.1669, 0.6666, 0.0548], ["Si", 0.3333, 0.9999, 0.0563], ["Si", 0.1663, 0.167, 0.0561], ["Si", 0.3348, 0.5014, 0.0543], ["Si", 0.4994, 0.8324, 0.0556], ["Si", 0.5008, 0.3351, 0.0559], ["Si", 0.6658, 0.6661, 0.0555], ["Si", 0.833, 0.9995, 0.0562], ["Si", 0.6674, 0.1671, 0.0559], ["Si", 0.8333, 0.4997, 0.0561], ["Si", 0.0002, 0.8333, 0.0559], ["Si", 0.0005, 0.334, 0.0554], ["C", 0.1667, 0.5, 0.0697], ["C", 0.3333, 0.8333, 0.0697], ["C", 0.1667, 1.0, 0.0697], ["C", 0.3333, 0.3333, 0.0697], ["C", 0.5, 0.6667, 0.0697], ["C", 0.5, 0.1667, 0.0697], ["C", 0.6667, 0.5, 0.0697], ["C", 0.8333, 0.8333, 0.0697], ["C", 0.6667, 1.0, 0.0697], ["C", 0.8333, 0.3333, 0.0697], ["C", 0.0, 0.6667, 0.0697], ["C", 0.0, 0.1667, 0.0697], ["Si", 0.1667, 0.5, 0.1116], ["Si", 0.3333, 0.8333, 0.1116], ["Si", 0.1667, 1.0, 0.1116], ["Si", 0.3333, 0.3333, 0.1116], ["Si", 0.5, 0.6667, 0.1116], ["Si", 0.5, 0.1667, 0.1116], ["Si", 0.6667, 0.5, 0.1116], ["Si", 0.8333, 0.8333, 0.1116], ["Si", 0.6667, 1.0, 0.1116], ["Si", 0.8333, 0.3333, 0.1116], ["Si", 0.0, 0.6667, 0.1116], ["Si", 0.0, 0.1667, 0.1116], ["C", 0.1667, 0.6667, 0.1256], ["C", 0.3333, 0.0, 0.1256], ["C", 0.1667, 0.1667, 0.1256], ["C", 0.3333, 0.5, 0.1256], ["C", 0.5, 0.8333, 0.1256], ["C", 0.5, 0.3333, 0.1256], ["C", 0.6667, 0.6667, 0.1256], ["C", 0.8333, 0.0, 0.1256], ["C", 0.6667, 0.1667, 0.1256], ["C", 0.8333, 0.5, 0.1256], ["C", 0.0, 0.8333, 0.1256], ["C", 0.0, 0.3333, 0.1256], ["Si", 0.1667, 0.6667, 0.1675], ["Si", 0.3333, 0.0, 0.1675], ["Si", 0.1667, 0.1667, 0.1675], ["Si", 0.3333, 0.5, 0.1675], ["Si", 0.5, 0.8333, 0.1675], ["Si", 0.5, 0.3333, 0.1675], ["Si", 0.6667, 0.6667, 0.1675], ["Si", 0.8333, 0.0, 0.1675], ["Si", 0.6667, 0.1667, 0.1675], ["Si", 0.8333, 0.5, 0.1675], ["Si", 0.0, 0.8333, 0.1675], ["Si", 0.0, 0.3333, 0.1675], ["C", 1.0, 0.5, 0.1813], ["C", 0.1667, 0.8333, 0.1813], ["C", 0.0, 0.0, 0.1813], ["C", 0.1667, 0.3333, 0.1813], ["C", 0.3333, 0.6667, 0.1813], ["C", 0.3333, 0.1667, 0.1813], ["C", 0.5, 0.5, 0.1813], ["C", 0.6667, 0.8333, 0.1813], ["C", 0.5, 1.0, 0.1813], ["C", 0.6667, 0.3333, 0.1813], ["C", 0.8333, 0.6667, 0.1813], ["C", 0.8333, 0.1667, 0.1813], ["Si", 1.0, 0.5, 0.2233], ["Si", 0.1667, 0.8333, 0.2233], ["Si", 0.0, 0.0, 0.2233], ["Si", 0.1667, 0.3333, 0.2233], ["Si", 0.3333, 0.6667, 0.2233], ["Si", 0.3333, 0.1667, 0.2233], ["Si", 0.5, 0.5, 0.2233], ["Si", 0.6667, 0.8333, 0.2233], ["Si", 0.5, 1.0, 0.2233], ["Si", 0.6667, 0.3333, 0.2233], ["Si", 0.8333, 0.6667, 0.2233], ["Si", 0.8333, 0.1667, 0.2233], ["C", 0.1667, 0.6667, 0.2373], ["C", 0.3333, 0.0, 0.2373], ["C", 0.1667, 0.1667, 0.2373], ["C", 0.3333, 0.5, 0.2373], ["C", 0.5, 0.8333, 0.2373], ["C", 0.5, 0.3333, 0.2373], ["C", 0.6667, 0.6667, 0.2373], ["C", 0.8333, 0.0, 0.2373], ["C", 0.6667, 0.1667, 0.2373], ["C", 0.8333, 0.5, 0.2373], ["C", 0.0, 0.8333, 0.2373], ["C", 0.0, 0.3333, 0.2373], ["H", 0.1667, 0.6667, 0.261], ["H", 0.3333, 0.0, 0.261], ["H", 0.1667, 0.1667, 0.261], ["H", 0.3333, 0.5, 0.261], ["H", 0.5, 0.8333, 0.261], ["H", 0.5, 0.3333, 0.261], ["H", 0.6667, 0.6667, 0.261], ["H", 0.8333, 0.0, 0.261], ["H", 0.6667, 0.1667, 0.261], ["H", 0.8333, 0.5, 0.261], ["H", 0.0, 0.8333, 0.261], ["H", 0.0, 0.3333, 0.261], ["Ta", 0.2071, 0.5022, 0.7722], ["Ta", 0.8694, 0.8665, 0.8338], ["O", 0.6546, 0.3333, 0.6437], ["O", 0.4996, 0.518, 0.8339], ["N", 0.6693, 0.8298, 0.961], ["O", 0.5903, 0.9913, 0.8121], ["O", 0.177, 0.1659, 0.853], ["O", 0.3318, 0.6915, 0.6451], ["O", 0.993, 0.0023, 0.965], ["O", 0.2283, 0.6315, 0.7427], ["N", 0.9066, 0.0642, 0.8257], ["Al", 0.2369, 0.9305, 0.9295], ["O", 0.1372, 0.9683, 0.9041], ["Ta", 0.7273, 0.8662, 0.7292], ["N", 0.0374, 0.368, 0.8512], ["N", 0.3249, 0.6699, 0.8008], ["Ta", 0.1685, 0.5677, 0.8344], ["O", 0.7369, 0.1548, 0.8622], ["O", 0.9709, 0.8313, 0.8616], ["O", 0.3567, 0.2092, 0.8061], ["N", 0.5313, 0.5018, 0.9572], ["O", 0.8035, 0.4167, 0.8298], ["Ta", 0.8609, 0.3485, 0.8637], ["O", 0.0178, 0.6923, 0.6924], ["O", 0.6188, 0.7966, 0.7671], ["O", 0.7977, 0.3045, 0.761], ["O", 0.6082, 0.0179, 0.693], ["Al", 0.2755, 0.8121, 0.7341], ["O", 0.891, 0.8692, 0.7503], ["O", 0.3418, 0.6996, 0.9599], ["Al", 0.1595, 0.1637, 0.6674], ["O", 0.5035, 0.9995, 0.9655], ["O", 0.085, 0.9529, 0.8053], ["O", 0.0467, 0.1765, 0.9105], ["O", 0.4619, 0.7771, 0.9077], ["O", 0.1363, 0.3099, 0.6422], ["O", 0.8439, 0.295, 0.6952], ["O", 0.2151, 0.3667, 0.8091], ["O", 0.9713, 0.4958, 0.9629], ["Ta", 0.9788, 0.8411, 0.6746], ["Al", 0.7233, 0.0195, 0.8381], ["O", 0.8529, 0.7025, 0.6434], ["N", 0.6726, 0.8267, 0.8495], ["Ta", 0.5013, 0.3869, 0.6781], ["O", 0.1463, 0.8047, 0.6434], ["Al", 0.0753, 0.2325, 0.8328], ["O", 0.6256, 0.5212, 0.701], ["O", 0.639, 0.8361, 0.6443], ["O", 0.3118, 0.8031, 0.6947], ["O", 0.3334, 0.6271, 0.8593], ["Al", 0.9932, 0.3189, 0.6657], ["Ta", 0.6906, 0.6684, 0.9349], ["O", 0.5766, 0.5984, 0.8987], ["Ta", 0.6603, 0.19, 0.6729], ["Ta", 0.8226, 0.4695, 0.9341], ["O", 0.64, 0.3546, 0.9106], ["Al", 0.1342, 0.8318, 0.8744], ["O", 0.7175, 0.0441, 0.9173], ["O", 0.9063, 0.416, 0.9035], ["O", 0.1396, 0.4851, 0.6884], ["O", 0.837, 0.848, 0.696], ["Ta", 0.4902, 0.8434, 0.7853], ["O", 0.8304, 0.6241, 0.9141], ["O", 0.0127, 0.4934, 0.6433], ["Al", 0.2765, 0.6673, 0.9211], ["O", 0.0726, 0.3395, 0.7424], ["O", 0.6159, 0.4251, 0.7854], ["O", 0.0465, 0.4833, 0.7961], ["O", 0.8309, 0.1971, 0.6435], ["O", 0.2033, 0.7745, 0.9079], ["O", 0.0139, 0.0044, 0.6431], ["O", 0.3435, 0.1825, 0.9671], ["O", 0.5202, 0.0238, 0.6436], ["O", 0.8271, 0.732, 0.8037], ["Al", 0.2353, 0.0638, 0.8289], ["O", 0.0888, 0.6638, 0.8519], ["O", 0.0364, 0.2063, 0.6894], ["O", 0.1649, 0.3244, 0.9638], ["O", 0.1763, 0.8596, 0.964], ["O", 0.4319, 0.9178, 0.755], ["Ta", 0.9941, 0.816, 0.7736], ["O", 0.6633, 0.3318, 0.9638], ["Ta", 0.4295, 0.4016, 0.7986], ["Ta", 0.1484, 0.6578, 0.6717], ["O", 0.2101, 0.4942, 0.9111], ["O", 0.2727, 0.9626, 0.8522], ["O", 0.8209, 0.8642, 0.9155], ["O", 0.8467, 0.1528, 0.9646], ["O", 0.1383, 0.0077, 0.6883], ["Ta", 0.5188, 0.6518, 0.8642], ["O", 0.3195, 0.1933, 0.6447], ["O", 0.5063, 0.4996, 0.6438], ["O", 0.1512, 0.854, 0.7492], ["O", 0.8257, 0.6524, 0.9653], ["N", 0.5516, 0.7522, 0.7054], ["Ta", 0.5644, 0.9053, 0.9385], ["O", 0.7923, 0.0593, 0.734], ["O", 0.311, 0.3318, 0.6942], ["O", 0.5352, 0.231, 0.6931], ["O", 0.9182, 0.6092, 0.7681], ["Al", 0.8775, 0.2484, 0.7329], ["Ta", 0.8883, 0.0386, 0.9353], ["Ta", 0.5077, 0.8322, 0.6747], ["O", 0.3679, 0.4598, 0.7641], ["Al", 0.1721, 0.1334, 0.8912], ["O", 0.4104, 0.0856, 0.9218], ["Ta", 0.8002, 0.4379, 0.7873], ["Al", 0.1715, 0.3574, 0.709], ["O", 0.318, 0.2863, 0.911], ["Ta", 0.4707, 0.2741, 0.9338], ["Al", 0.1971, 0.3472, 0.9268]]}, "structure_after_r2scan": {"lattice_angstrom": [[9.228, 5.328, 0.0], [-9.228, 5.328, 0.0], [0.0, 0.0, 45.106]], "sites_fractional": [["Si", 0.9986, 0.4995, 0.6059], ["Si", 0.1651, 0.8335, 0.6064], ["Si", 0.0018, 0.0026, 0.6065], ["Si", 0.1616, 0.3308, 0.6071], ["Si", 0.3338, 0.6714, 0.6072], ["Si", 0.3304, 0.1736, 0.6092], ["Si", 0.5025, 0.5022, 0.6082], ["Si", 0.6632, 0.8348, 0.6081], ["Si", 0.502, 0.0056, 0.6076], ["Si", 0.6639, 0.3356, 0.6076], ["Si", 0.8364, 0.6735, 0.6074], ["Si", 0.831, 0.171, 0.6069], ["C", 0.1661, 0.6673, 0.5931], ["C", 0.3328, 0.0042, 0.5954], ["C", 0.1659, 0.169, 0.5927], ["C", 0.3326, 0.5016, 0.5954], ["C", 0.4988, 0.8368, 0.5934], ["C", 0.4988, 0.3351, 0.5937], ["C", 0.6668, 0.6699, 0.5941], ["C", 0.8321, 0.0022, 0.5948], ["C", 0.6659, 0.1704, 0.5931], ["C", 0.8322, 0.5024, 0.5943], ["C", 0.0018, 0.837, 0.5924], ["C", 0.9983, 0.3342, 0.5926], ["Si", 0.1667, 0.6666, 0.5514], ["Si", 0.3332, 0.0012, 0.5524], ["Si", 0.1669, 0.167, 0.5515], ["Si", 0.3333, 0.5001, 0.5524], ["Si", 0.4997, 0.8339, 0.5517], ["Si", 0.4995, 0.3333, 0.552], ["Si", 0.6666, 0.6672, 0.5521], ["Si", 0.8329, 0.0002, 0.5521], ["Si", 0.6664, 0.1673, 0.5516], ["Si", 0.8327, 0.5001, 0.552], ["Si", 0.0005, 0.8341, 0.5513], ["Si", 0.9996, 0.3331, 0.5513], ["C", 0.1667, 0.5, 0.5379], ["C", 0.3333, 0.8333, 0.5379], ["C", 0.1667, 1.0, 0.5379], ["C", 0.3333, 0.3333, 0.5379], ["C", 0.5, 0.6667, 0.5379], ["C", 0.5, 0.1667, 0.5379], ["C", 0.6667, 0.5, 0.5379], ["C", 0.8333, 0.8333, 0.5379], ["C", 0.6667, 1.0, 0.5379], ["C", 0.8333, 0.3333, 0.5379], ["C", 0.0, 0.6667, 0.5379], ["C", 0.0, 0.1667, 0.5379], ["Si", 0.1667, 0.5, 0.4959], ["Si", 0.3333, 0.8333, 0.4959], ["Si", 0.1667, 1.0, 0.4959], ["Si", 0.3333, 0.3333, 0.4959], ["Si", 0.5, 0.6667, 0.4959], ["Si", 0.5, 0.1667, 0.4959], ["Si", 0.6667, 0.5, 0.4959], ["Si", 0.8333, 0.8333, 0.4959], ["Si", 0.6667, 1.0, 0.4959], ["Si", 0.8333, 0.3333, 0.4959], ["Si", 0.0, 0.6667, 0.4959], ["Si", 0.0, 0.1667, 0.4959], ["C", 0.1667, 0.6667, 0.4819], ["C", 0.3333, 0.0, 0.4819], ["C", 0.1667, 0.1667, 0.4819], ["C", 0.3333, 0.5, 0.4819], ["C", 0.5, 0.8333, 0.4819], ["C", 0.5, 0.3333, 0.4819], ["C", 0.6667, 0.6667, 0.4819], ["C", 0.8333, 0.0, 0.4819], ["C", 0.6667, 0.1667, 0.4819], ["C", 0.8333, 0.5, 0.4819], ["C", 0.0, 0.8333, 0.4819], ["C", 0.0, 0.3333, 0.4819], ["Si", 0.1667, 0.6667, 0.4401], ["Si", 0.3333, 0.0, 0.4401], ["Si", 0.1667, 0.1667, 0.4401], ["Si", 0.3333, 0.5, 0.4401], ["Si", 0.5, 0.8333, 0.4401], ["Si", 0.5, 0.3333, 0.4401], ["Si", 0.6667, 0.6667, 0.4401], ["Si", 0.8333, 0.0, 0.4401], ["Si", 0.6667, 0.1667, 0.4401], ["Si", 0.8333, 0.5, 0.4401], ["Si", 0.0, 0.8333, 0.4401], ["Si", 0.0, 0.3333, 0.4401], ["C", 1.0, 0.5, 0.4263], ["C", 0.1667, 0.8333, 0.4263], ["C", 0.0, 0.0, 0.4263], ["C", 0.1667, 0.3333, 0.4263], ["C", 0.3333, 0.6667, 0.4263], ["C", 0.3333, 0.1667, 0.4263], ["C", 0.5, 0.5, 0.4263], ["C", 0.6667, 0.8333, 0.4263], ["C", 0.5, 1.0, 0.4263], ["C", 0.6667, 0.3333, 0.4263], ["C", 0.8333, 0.6667, 0.4263], ["C", 0.8333, 0.1667, 0.4263], ["Si", 1.0, 0.5, 0.3843], ["Si", 0.1667, 0.8333, 0.3843], ["Si", 0.0, 0.0, 0.3843], ["Si", 0.1667, 0.3333, 0.3843], ["Si", 0.3333, 0.6667, 0.3843], ["Si", 0.3333, 0.1667, 0.3843], ["Si", 0.5, 0.5, 0.3843], ["Si", 0.6667, 0.8333, 0.3843], ["Si", 0.5, 1.0, 0.3843], ["Si", 0.6667, 0.3333, 0.3843], ["Si", 0.8333, 0.6667, 0.3843], ["Si", 0.8333, 0.1667, 0.3843], ["C", 0.1667, 0.6667, 0.3703], ["C", 0.3333, 0.0, 0.3703], ["C", 0.1667, 0.1667, 0.3703], ["C", 0.3333, 0.5, 0.3703], ["C", 0.5, 0.8333, 0.3703], ["C", 0.5, 0.3333, 0.3703], ["C", 0.6667, 0.6667, 0.3703], ["C", 0.8333, 0.0, 0.3703], ["C", 0.6667, 0.1667, 0.3703], ["C", 0.8333, 0.5, 0.3703], ["C", 0.0, 0.8333, 0.3703], ["C", 0.0, 0.3333, 0.3703], ["H", 0.1667, 0.6667, 0.3466], ["H", 0.3333, 0.0, 0.3466], ["H", 0.1667, 0.1667, 0.3466], ["H", 0.3333, 0.5, 0.3466], ["H", 0.5, 0.8333, 0.3466], ["H", 0.5, 0.3333, 0.3466], ["H", 0.6667, 0.6667, 0.3466], ["H", 0.8333, 0.0, 0.3466], ["H", 0.6667, 0.1667, 0.3466], ["H", 0.8333, 0.5, 0.3466], ["H", 0.0, 0.8333, 0.3466], ["H", 0.0, 0.3333, 0.3466], ["Si", 0.9936, 0.4949, 0.999], ["Si", 0.1653, 0.8332, 0.0001], ["Si", 0.9989, 0.9978, 0.0015], ["Si", 0.1687, 0.3297, 0.999], ["Si", 0.331, 0.6672, 0.9974], ["Si", 0.3336, 0.1654, 0.0025], ["Si", 0.5037, 0.5022, 0.9979], ["Si", 0.6667, 0.8317, 0.0001], ["Si", 0.5011, 0.0015, 0.0021], ["Si", 0.6632, 0.33, 0.0008], ["Si", 0.8334, 0.6699, 0.0016], ["Si", 0.8368, 0.1641, 0.9996], ["C", 0.1634, 0.6632, 0.0122], ["C", 0.3331, 0.9981, 0.0149], ["C", 0.1663, 0.1646, 0.0146], ["C", 0.3342, 0.5013, 0.0117], ["C", 0.4982, 0.8315, 0.0133], ["C", 0.5, 0.3344, 0.0141], ["C", 0.6658, 0.6669, 0.0146], ["C", 0.8321, 0.9978, 0.0146], ["C", 0.67, 0.1673, 0.0141], ["C", 0.8304, 0.4988, 0.0135], ["C", 0.0012, 0.8335, 0.0149], ["C", 0.0017, 0.3328, 0.013], ["Si", 0.166, 0.6654, 0.055], ["Si", 0.333, 0.9993, 0.0563], ["Si", 0.1664, 0.1663, 0.0561], ["Si", 0.3337, 0.5007, 0.0547], ["Si", 0.4994, 0.8321, 0.0555], ["Si", 0.5004, 0.3344, 0.0559], ["Si", 0.666, 0.6667, 0.0559], ["Si", 0.8327, 0.9993, 0.056], ["Si", 0.6677, 0.167, 0.056], ["Si", 0.8326, 0.4996, 0.0557], ["Si", 0.0003, 0.8335, 0.0562], ["Si", 0.0005, 0.3334, 0.0552], ["C", 0.1667, 0.5, 0.0697], ["C", 0.3333, 0.8333, 0.0697], ["C", 0.1667, 1.0, 0.0697], ["C", 0.3333, 0.3333, 0.0697], ["C", 0.5, 0.6667, 0.0697], ["C", 0.5, 0.1667, 0.0697], ["C", 0.6667, 0.5, 0.0697], ["C", 0.8333, 0.8333, 0.0697], ["C", 0.6667, 1.0, 0.0697], ["C", 0.8333, 0.3333, 0.0697], ["C", 0.0, 0.6667, 0.0697], ["C", 0.0, 0.1667, 0.0697], ["Si", 0.1667, 0.5, 0.1116], ["Si", 0.3333, 0.8333, 0.1116], ["Si", 0.1667, 1.0, 0.1116], ["Si", 0.3333, 0.3333, 0.1116], ["Si", 0.5, 0.6667, 0.1116], ["Si", 0.5, 0.1667, 0.1116], ["Si", 0.6667, 0.5, 0.1116], ["Si", 0.8333, 0.8333, 0.1116], ["Si", 0.6667, 1.0, 0.1116], ["Si", 0.8333, 0.3333, 0.1116], ["Si", 0.0, 0.6667, 0.1116], ["Si", 0.0, 0.1667, 0.1116], ["C", 0.1667, 0.6667, 0.1256], ["C", 0.3333, 0.0, 0.1256], ["C", 0.1667, 0.1667, 0.1256], ["C", 0.3333, 0.5, 0.1256], ["C", 0.5, 0.8333, 0.1256], ["C", 0.5, 0.3333, 0.1256], ["C", 0.6667, 0.6667, 0.1256], ["C", 0.8333, 0.0, 0.1256], ["C", 0.6667, 0.1667, 0.1256], ["C", 0.8333, 0.5, 0.1256], ["C", 0.0, 0.8333, 0.1256], ["C", 0.0, 0.3333, 0.1256], ["Si", 0.1667, 0.6667, 0.1675], ["Si", 0.3333, 0.0, 0.1675], ["Si", 0.1667, 0.1667, 0.1675], ["Si", 0.3333, 0.5, 0.1675], ["Si", 0.5, 0.8333, 0.1675], ["Si", 0.5, 0.3333, 0.1675], ["Si", 0.6667, 0.6667, 0.1675], ["Si", 0.8333, 0.0, 0.1675], ["Si", 0.6667, 0.1667, 0.1675], ["Si", 0.8333, 0.5, 0.1675], ["Si", 0.0, 0.8333, 0.1675], ["Si", 0.0, 0.3333, 0.1675], ["C", 1.0, 0.5, 0.1813], ["C", 0.1667, 0.8333, 0.1813], ["C", 0.0, 0.0, 0.1813], ["C", 0.1667, 0.3333, 0.1813], ["C", 0.3333, 0.6667, 0.1813], ["C", 0.3333, 0.1667, 0.1813], ["C", 0.5, 0.5, 0.1813], ["C", 0.6667, 0.8333, 0.1813], ["C", 0.5, 1.0, 0.1813], ["C", 0.6667, 0.3333, 0.1813], ["C", 0.8333, 0.6667, 0.1813], ["C", 0.8333, 0.1667, 0.1813], ["Si", 1.0, 0.5, 0.2233], ["Si", 0.1667, 0.8333, 0.2233], ["Si", 0.0, 0.0, 0.2233], ["Si", 0.1667, 0.3333, 0.2233], ["Si", 0.3333, 0.6667, 0.2233], ["Si", 0.3333, 0.1667, 0.2233], ["Si", 0.5, 0.5, 0.2233], ["Si", 0.6667, 0.8333, 0.2233], ["Si", 0.5, 1.0, 0.2233], ["Si", 0.6667, 0.3333, 0.2233], ["Si", 0.8333, 0.6667, 0.2233], ["Si", 0.8333, 0.1667, 0.2233], ["C", 0.1667, 0.6667, 0.2373], ["C", 0.3333, 0.0, 0.2373], ["C", 0.1667, 0.1667, 0.2373], ["C", 0.3333, 0.5, 0.2373], ["C", 0.5, 0.8333, 0.2373], ["C", 0.5, 0.3333, 0.2373], ["C", 0.6667, 0.6667, 0.2373], ["C", 0.8333, 0.0, 0.2373], ["C", 0.6667, 0.1667, 0.2373], ["C", 0.8333, 0.5, 0.2373], ["C", 0.0, 0.8333, 0.2373], ["C", 0.0, 0.3333, 0.2373], ["H", 0.1667, 0.6667, 0.261], ["H", 0.3333, 0.0, 0.261], ["H", 0.1667, 0.1667, 0.261], ["H", 0.3333, 0.5, 0.261], ["H", 0.5, 0.8333, 0.261], ["H", 0.5, 0.3333, 0.261], ["H", 0.6667, 0.6667, 0.261], ["H", 0.8333, 0.0, 0.261], ["H", 0.6667, 0.1667, 0.261], ["H", 0.8333, 0.5, 0.261], ["H", 0.0, 0.8333, 0.261], ["H", 0.0, 0.3333, 0.261], ["Ta", 0.2272, 0.4187, 0.7737], ["Ta", 0.876, 0.7893, 0.8292], ["O", 0.6536, 0.3272, 0.6443], ["O", 0.5184, 0.4242, 0.8326], ["N", 0.6686, 0.832, 0.9606], ["O", 0.5967, 0.9242, 0.8118], ["O", 0.1787, 0.0955, 0.8522], ["O", 0.3323, 0.6896, 0.6444], ["O", 0.9879, 0.9962, 0.9653], ["O", 0.2715, 0.5508, 0.7376], ["N", 0.9123, 0.9889, 0.824], ["Al", 0.1967, 0.8511, 0.9281], ["O", 0.1178, 0.9022, 0.9009], ["Ta", 0.7272, 0.8013, 0.7262], ["N", 0.0494, 0.2982, 0.8506], ["N", 0.3292, 0.5981, 0.7988], ["Ta", 0.1791, 0.4963, 0.8341], ["O", 0.7524, 0.0802, 0.8613], ["O", 0.9572, 0.7374, 0.8588], ["O", 0.3606, 0.1266, 0.8047], ["N", 0.5338, 0.5185, 0.9603], ["O", 0.8151, 0.3374, 0.8274], ["Ta", 0.8685, 0.2757, 0.8617], ["O", 0.0243, 0.6932, 0.6916], ["O", 0.6342, 0.7305, 0.7662], ["O", 0.8249, 0.2298, 0.7573], ["O", 0.6025, 0.0073, 0.6942], ["Al", 0.2945, 0.7312, 0.7352], ["O", 0.9029, 0.7934, 0.7436], ["O", 0.3389, 0.6899, 0.9604], ["Al", 0.164, 0.1701, 0.6683], ["O", 0.5095, 0.0114, 0.9655], ["O", 0.0812, 0.8752, 0.8033], ["O", 0.0529, 0.1378, 0.9107], ["O", 0.4562, 0.7536, 0.9089], ["O", 0.1325, 0.3051, 0.643], ["O", 0.8403, 0.2725, 0.6955], ["O", 0.2098, 0.2894, 0.8068], ["O", 0.961, 0.4754, 0.9626], ["Ta", 0.9938, 0.8435, 0.6722], ["Al", 0.7309, 0.9443, 0.8366], ["O", 0.8602, 0.6976, 0.6425], ["N", 0.6754, 0.7461, 0.8432], ["Ta", 0.5076, 0.3894, 0.6785], ["O", 0.1529, 0.8109, 0.6432], ["Al", 0.0768, 0.1585, 0.8313], ["O", 0.6226, 0.5257, 0.703], ["O", 0.6433, 0.8339, 0.6441], ["O", 0.3121, 0.7704, 0.6961], ["O", 0.3512, 0.5555, 0.857], ["Al", 0.9899, 0.3164, 0.6659], ["Ta", 0.6892, 0.6493, 0.937], ["O", 0.5858, 0.5609, 0.8975], ["Ta", 0.6583, 0.1806, 0.6737], ["Ta", 0.8129, 0.3999, 0.9321], ["O", 0.6275, 0.2656, 0.9103], ["Al", 0.1253, 0.7564, 0.8726], ["O", 0.7066, 0.0274, 0.9178], ["O", 0.9044, 0.3607, 0.9002], ["O", 0.1255, 0.4794, 0.6878], ["O", 0.8338, 0.8249, 0.6906], ["Ta", 0.5053, 0.773, 0.7855], ["O", 0.805, 0.5547, 0.9197], ["O", 0.011, 0.4914, 0.6428], ["Al", 0.2805, 0.6226, 0.9217], ["O", 0.0888, 0.2916, 0.7433], ["O", 0.6393, 0.3345, 0.7832], ["O", 0.056, 0.419, 0.795], ["O", 0.8298, 0.1936, 0.6434], ["O", 0.1723, 0.6974, 0.9083], ["O", 0.0194, 0.0059, 0.6427], ["O", 0.3463, 0.1645, 0.9665], ["O", 0.5202, 0.0169, 0.644], ["O", 0.8307, 0.6535, 0.7988], ["Al", 0.2322, 0.9879, 0.8276], ["O", 0.0989, 0.5903, 0.8516], ["O", 0.036, 0.211, 0.6921], ["O", 0.1723, 0.3121, 0.9638], ["O", 0.164, 0.8388, 0.9646], ["O", 0.4472, 0.8473, 0.7557], ["Ta", 0.9957, 0.7383, 0.7694], ["O", 0.6521, 0.3122, 0.9635], ["Ta", 0.4676, 0.3194, 0.7963], ["Ta", 0.149, 0.6556, 0.6701], ["O", 0.2367, 0.4541, 0.911], ["O", 0.2651, 0.884, 0.8509], ["O", 0.8159, 0.8451, 0.915], ["O", 0.8454, 0.1527, 0.9635], ["O", 0.1388, 0.0128, 0.689], ["Ta", 0.5322, 0.5695, 0.8597], ["O", 0.321, 0.1946, 0.645], ["O", 0.513, 0.5008, 0.6442], ["O", 0.1646, 0.7635, 0.7513], ["O", 0.8358, 0.6879, 0.9658], ["N", 0.5503, 0.7359, 0.7038], ["Ta", 0.5479, 0.89, 0.9383], ["O", 0.803, 0.9956, 0.7308], ["O", 0.3142, 0.3387, 0.6927], ["O", 0.5422, 0.2354, 0.6941], ["O", 0.9184, 0.5314, 0.7622], ["Al", 0.9049, 0.1853, 0.7249], ["Ta", 0.8745, 0.0167, 0.9353], ["Ta", 0.5107, 0.8255, 0.6742], ["O", 0.396, 0.3913, 0.7662], ["Al", 0.162, 0.0748, 0.8912], ["O", 0.3826, 0.9893, 0.9196], ["Ta", 0.8388, 0.3631, 0.7837], ["Al", 0.1949, 0.39, 0.7104], ["O", 0.3194, 0.2181, 0.9114], ["Ta", 0.4589, 0.177, 0.933], ["Al", 0.2107, 0.3016, 0.9275]]}, "definitions": "The barrier for holes is the channel's valence edge less the insulator's, and that for electrons is the insulator's conduction edge less the channel's. By our own rule, the glass's valence edge passes over one filled level for every 20 anions, which in oxides usually puts it 0.2 to 0.7 eV under the highest, and with nitrogen can put it further. Its conduction edge passes over up to as many empty levels that are spread over fewer than ten atoms.", "run_times": ["r²SCAN and HSE06 on the channel's crystal (8 atoms): 8 s on 16 vCPUs (Intel Xeon).", "melt, quench and vibrations of the glass with PET-MAD, 6 runs (105 atoms): 2,579 to 3,092 s each on 4 vCPUs (AMD EPYC).", "r²SCAN relaxation of the glass in the DFT code, 6 runs (105 atoms): 155 to 717 s each on 16 vCPUs (AMD EPYC, Intel Xeon).", "levels of the glass in the DFT code, once with HSE06 and twice with dielectric-dependent PBE0, 6 runs (105 atoms): 257 to 639 s each on 16 vCPUs (AMD EPYC, Intel Xeon).", "melt and quench of the insulator on the channel with PET-MAD, 10 runs (279 atoms): 1,006 to 2,293 s each on 16 vCPUs (AMD EPYC).", "r²SCAN relaxation of the stack in the DFT code, 10 runs (375 atoms): 173 to 444 s each on 16 vCPUs (AMD EPYC, Intel Xeon)."]}